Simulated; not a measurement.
{"formula": "Ba2Mg4ZnIn3", "space_group": "P-4m2", "property": "Bader charges", "method": {"name": "r²SCAN, with Bader's analysis of the density", "program": "our DFT code", "known_error": "In our tests on over 100 crystals, our DFT code's and VASP's mean charges of an element differed by 0.01 e in the median, and by about 0.3 e at most, in perchlorates, where our DFT code's match a calculation with all the electrons."}, "notes": ["Sites are numbered by element in the order of the structure's list, and are given only where an element's atoms differ by 0.05 e or more.", "A Bader charge is not an oxidation state: in a salt it's usually smaller, and in an alloy it also counts how the atoms share the space.", "Our own script averages the atoms' charges, and gives any maximum of the density on a bond between two like atoms of a non-metal or metalloid to those atoms.", "Electrons between the atoms, as in an electride, count as an atom's unless the density has a maximum there."], "values": {"mean_charges_e": {"Ba": 1.21, "Mg": 1.25, "Zn": -1.15, "In": -2.09}, "charges_of_unlike_sites_e": {"Mg1": 1.27, "Mg2": 1.28, "Mg3": 1.22, "In1": -1.61, "In2": -2.32}, "mean_basin_volumes_Å3": {"Ba": 30.9, "Mg": 10.8, "Zn": 34.6, "In": 50.8}}, "structure": {"cell": {"a": 4.947, "c": 11.938}, "sites": [["Ba", "2g", 0, 0.5, 0.2554], ["Mg", "1a", 0, 0, 0], ["Mg", "1b", 0.5, 0.5, 0], ["Mg", "2g", 0, 0.5, 0.621], ["Zn", "1c", 0.5, 0.5, 0.5], ["In", "1d", 0, 0, 0.5], ["In", "2g", 0, 0.5, 0.8637]], "relaxed_in": "r²SCAN", "starting_structure": "a calculated one from the Alexandria database"}, "ground_state": {"method": "r²SCAN", "program": "our DFT code", "energy_above_hull_meV_per_atom": 68, "magnetic_order": "none"}, "run_times": {"this_property": ["Our DFT code, r²SCAN single point with Bader charges (10 atoms, 294 k-points): 37 s on 4 vCPUs (AMD EPYC)."]}}